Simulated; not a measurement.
{"formula": "Sb", "space_group": "R-3m", "property": "the elastic constants, and the bulk, shear and Young's moduli, in a hybrid", "method": {"name": "small strains in a hybrid, starting from the crystal as relaxed in B3LYP", "program": "dft", "run_in": "B3LYP", "as_run": ["The DFT code strained the relaxed crystal in B3LYP. Its stresses are corrected for a coarse k-mesh by runs of r²SCAN."], "by_quantity": ["elastic constant C₁₁, elastic constant C₁₂, elastic constant C₁₃, elastic constant C₃₃, elastic constant C₄₄, elastic constant C₆₆: B3LYP; from a calculation that gave no moduli"], "in_general": "The crystal is strained slightly along each independent direction, in the hybrid that relaxed it and its own magnetic order. Each cell's atoms are relaxed on a coarse k-mesh, and r²SCAN's change of stress on a fine one corrects for that, except in a magnetic or correlated insulator, or where a strain nearly closes r²SCAN's gap. The moduli are Hill's means at 0 K. The DFT code relaxes the crystal and each strained cell's atoms, and gives the stresses. Our own scripts combine them and fit the constants."}, "notes": ["The DFT code strained the relaxed crystal in B3LYP. Its stresses are corrected for a coarse k-mesh by runs of r²SCAN."], "caution": "Some of these results are doubtful; see the notes after them.", "structure": {"cell": {"a": 4.19, "c": 29.729}, "sites": [["Sb", "6c", 0, 0, 0.1935]], "relaxed_in": "B3LYP", "starting_structure": "a measured one from the Crystallography Open Database"}, "values": {"bulk_modulus_in_GPa": null, "shear_modulus_in_GPa": null, "Young's_modulus_in_GPa": null}, "notes_on_the_results": {"notes": ["Elastic constants in GPa (atoms relaxed under strains of about 1%, x along a and y in the plane of a and b): C₁₁ = 34.2, C₁₂ = 6.8, C₁₃ = 0.0, C₃₃ = 0.1, C₄₄ = 0.0, C₁₄ = 0.0.", "Hill's mean would give a bulk modulus of 4.6 GPa and a shear modulus of 3.4 GPa. Those may be far off, and don't count as results, since the strain ε₃ costs too little to tell whether the crystal is mechanically stable."], "on_the_method": {"caveats": ["Its layers, chains or molecules are all but unbound in this functional, so its volume probably depends on where the relaxation stopped."]}}, "run_times": {"this_calculation": ["r²SCAN relaxation in a fixed cell for the elastic constants, 5 runs (2 atoms, 121 k-points): from 7 s to 13 s (both of those: 4 steps) on 4 vCPUs (AMD EPYC), summing to 50 s.", "B3LYP relaxation in a fixed cell for the elastic constants, 4 runs (2 atoms, 49 k-points, cell with vacuum, 3 steps): 64 s to 2.1 min each on 16 vCPUs, summing to 6.2 min.", "r²SCAN single point for the elastic constants, 8 runs (2 atoms): from 2 s (49 k-points, cell with vacuum) to 3 s (121 k-points) on 4 vCPUs (AMD EPYC), summing to 17 s.", "Together these used 1.7 vCPU-hours."]}}